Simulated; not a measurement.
{"formula": "PdSb", "space_group": "P6_3/mmc", "property": "orbital make-up of the electronic states", "method": {"name": "r²SCAN, with Löwdin's projections of the states", "program": "our DFT code", "known_error": "In our tests on 61 crystals, our DFT code and VASP agreed within 0.05 eV on a centre and 1 point on a share nine times in ten, but another choice of orbitals often changes a share by 10 to 60% of itself, and typically moves a centre by 0.1 eV, or by 0.3 for an early metal's d and 0.7 for a metal's p."}, "notes": ["Our DFT code projects the states on free atoms' orbitals, made orthogonal by Löwdin's method, and our own script averages over energy, so counts and shares are approximate.", "A shell's centre is the mean energy of the middle 80% of its filled states, over all its element's atoms, and its marks are the means around their 10% and 90% points. Its count includes its share of the bonds, so a formally empty shell has one too.", "Energies are from the Fermi level, and states are counted down to −12 eV, or −17 for Sb 5s and Sb 5p. A shell may have gaps between its marks, so its centre is a mean and needn't be a level. Weight in a distant band can pull a mark far out, and the centre too.", "Densities of states are of both spins, and are converged to about 5%, except beside narrow peaks and in dips. Those at the Fermi level are averaged over about 0.1 eV, so beside a steep edge they take in its tail.", "The rest of the states lies in shells that aren't named, such as most elements' outer s, or in no orbital, as between the atoms. Most metals' empty p shells aren't projected on, so their neighbours' counts and shares take in part of that weight.", "These states are calculated without spin–orbit coupling, which would split Sb 5p."], "values": {"filled_shells": {"Pd 4d": {"electrons_per_atom": 9.3, "centre_eV": -3.63, "lower_mark_eV": -5.3, "upper_mark_eV": -2.0}, "Sb 5s": {"electrons_per_atom": 1.7, "centre_eV": -9.66, "lower_mark_eV": -11.2, "upper_mark_eV": -3.1}, "Sb 5p": {"electrons_per_atom": 3.2, "centre_eV": -3.65, "lower_mark_eV": -6.0, "upper_mark_eV": -0.7}}, "states_at_the_fermi_level_per_eV_per_atom": 0.41, "mean_states_per_eV_per_atom_in_ranges_from_the_fermi_level": {"−1.5 to 0 eV": 0.49, "−0.3 to 0 eV": 0.41, "0 to 0.3 eV": 0.45, "0 to 1.5 eV": 0.42}, "shares_at_the_fermi_level_percent": {"Sb 5p": 53, "Pd 4d": 29, "Sb 5s": 12, "the rest": 6}, "states_at_the_fermi_level_per_eV_per_atom_of_its_element": {"Pd 4d": 0.24, "Sb 5s": 0.095, "Sb 5p": 0.43}}, "structure": {"cell": {"a": 4.11, "c": 5.641}, "sites": [["Pd", "2a", 0, 0, 0], ["Sb", "2c", "1/3", "2/3", 0.25]], "relaxed_in": "r²SCAN", "starting_structure": "a measured one from the Crystallography Open Database"}, "ground_state": {"method": "r²SCAN", "program": "our DFT code", "energy_above_hull_meV_per_atom": 0, "magnetic_order": "none"}, "notes_on_the_results": {"notes": ["Within 1.5 eV of the Fermi level the density of states, per eV and atom and averaged over about 0.1 eV, is highest (0.58) at −0.75 eV. Within 1.5 eV of the Fermi level it is lowest (0.28) at +1.00 eV."]}, "run_times": {"this_property": ["Our DFT code, r²SCAN single point with density of states (4 atoms, 700 k-points, 3,888-point k-mesh for the density of states): 9 s on 4 vCPUs (AMD EPYC)."]}}